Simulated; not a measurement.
{"formula": "ScZr2Zn", "space_group": "Cm", "property": "optical response and colour of a metal", "method": {"name": "r²SCAN", "program": "dft", "known_error": "In our tests on 21 metals, its reflectance near 633 nm missed the measured one by 4 percentage points in the median, but by 19 to 28 in copper, TiN and AuAl₂, and in an earlier test by 38 in VN."}, "notes": ["The spectrum is that of independent particles, without local fields or spin–orbit coupling. The free electrons' damping isn't calculated, but taken as 0.1 eV. The transitions between bands are smeared by 0.1 eV, and their lifetimes, which would smooth peaks and dips, are left out.", "A reflectance is a flat surface's at normal incidence, and the colour is that of its mirror reflection in daylight. They and ε are means over polarisations. The film is free-standing and has that mean ε, and the sunlight is AM1.5G. The sphere is far smaller than the wavelength, and a value for a range is a mean over photon energy.", "The lowest plasmon is taken as the first energy at which ε₁ rises through zero with an ε₂ under 2, or under 5 if that zero is sharp. The strongest peak of energy loss can lie far higher. Over 8 eV ε₁ often grazes zero, so the plasmon can be many eV wide, and another zero could have counted. Its energy hasn't been tested against measurement."], "structure": {"cell": {"a": 10.983, "b": 3.243, "c": 5.21, "beta": 115.16}, "sites": [["Sc", "2a", 0, 0, 0], ["Zr", "2a", 0.2186, 0, 0.632], ["Zr", "2a", 0.4451, 0, 0.4496], ["Zn", "2a", 0.7257, 0, 0.0986]], "relaxed_in": "r²SCAN", "starting_structure": "a calculated one from the Alexandria database"}, "values": {"unscreened_plasma_energy_of_free_electrons_eV": 2.61, "least_unscreened_plasma_energy_over_polarisations_eV": 2.21, "polarisation_of_plasmon_and_onset": "in the direction in which the crystal conducts best", "lowest_plasmon_eV": 14.89, "interband_onset_eV": null, "reflectance_percent": {"450 nm": 56, "550 nm": 57, "633 nm": 56, "650 nm": 57}, "permittivity_at_633_nm": {"ε1": -0.86, "ε2": 22}, "interband_ε2": {"0.5 eV": 65, "0.75 eV": 51, "1 eV": 46, "1.25 eV": 36, "1.5 eV": 30, "2 eV": 22, "3 eV": 15, "5 eV": 6.7}, "plasmonic_quality_−ε1/ε2_at_633_nm": 0.04, "colour_CIELAB": {"L*": 80, "a*": 0, "b*": 1, "C*": 1}, "sunlight_absorbed_by_an_opaque_piece_percent": 40, "daylight_through_a_10_nm_film_percent": 21, "width_of_hyperbolic_range_eV": 0.0, "absorption_of_a_small_sphere_in_water_um2_per_um3": {"400 to 700 nm": 14, "700 to 1350 nm": 4.4}, "mean_interband_ε2_from_800_to_2500_nm": 45}, "ground_state": {"method": "r²SCAN", "program": "dft", "energy_above_hull_meV_per_atom": 88, "magnetic_order": "none"}, "notes_on_the_results": {"notes": ["The free electrons' plasma energy is 2.61 eV (3.1 along b, 2.5 at 8° from c and 2.2 nearly perpendicular to the bc plane). The plasmon is given for light polarised in the direction in which the crystal conducts best. That polarisation's ε₁ first rises through zero at 0.46 eV, but with an ε₂ of 78 that is too damped to count as a plasmon. The lowest zero that is sharp, or has little loss, is the plasmon at 14.89 eV.", "For light polarised in the direction in which the crystal conducts best, the ε₂ of the transitions between bands is already over 1 at 0.3 eV, the lowest energy that is looked at, so no onset is given. A clear window, in which it stays under 1 just above the plasmon, is looked for only where the plasmon lies under 5 eV.", "At 633 nm, by axis, ε is −6.1 + 24i nearly perpendicular to the bc plane, −2.0 + 19i along b and 5.5 + 22i at 4° from c. Depending on the polarisation, the reflectance runs from 52 to 62%, a contrast of 9 points by the unrounded values.", "The absorption of a small sphere of it in water has no strong, clear peak between 0.5 and 5 eV, but rises to 78 μm² per μm³ by 5 eV. The sphere's plasmon needs ε₁ near −3.5 and a small ε₂.", "From 0.68 eV to 2.18 eV, ε₁ is negative for one polarisation and positive for another, and that is the widest of several such stretches. But to count as hyperbolic it has to be larger in size than ε₂ in both, and no such range is 0.05 eV wide. Within that stretch it comes nearest at 1.96 eV, where ε is −6.1 + 24i nearly perpendicular to the bc plane and 5.5 + 22i at 4° from c."]}, "run_times": {"this_property": ["r²SCAN single point with independent-particle optics (4 atoms, 784 k-points, 64 bands, k·p interpolation between the k-points): 40 s on 4 vCPUs (AMD EPYC)."]}}